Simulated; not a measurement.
{"formula": "HfV2", "space_group": "I4_122", "property": "sound speeds, the Debye temperature, and rough estimates of the thermal conductivity", "method": {"name": "Christoffel's equation for sound, starting from the crystal as relaxed in r²SCAN", "program": "dft", "run_in": "r²SCAN", "by_quantity": ["Debye temperature, longitudinal speed of sound, transverse speed of sound: r²SCAN, from the elastic constants"], "in_general": "The elastic constants, from strained cells in the ground state's own method, give the speeds and the Debye temperature. Cahill's model gives the conductivity of a glass, and Slack's formula a rough one for the crystal, with no scattering calculated and the anharmonicity guessed from Poisson's ratio. In our test on 51 measured crystals, with r²SCAN's elastic constants, Slack's was typically off by a factor of 2.6, either way. The ground state's own program gives the stresses. Our own scripts fit the elastic constants to them, and apply the published formulas."}, "values": {"longitudinal_sound_speed_of_a_polycrystal_in_km/s": 4.23, "shear_sound_speed_of_a_polycrystal_in_km/s": 1.95, "Debye_mean_of_the_sound_speeds_in_km/s": 2.19, "highest_sound_speed_in_any_direction_in_km/s": 4.59, "lowest_sound_speed_in_any_direction_in_km/s": 1.77, "acoustic_impedance_of_a_polycrystal_in_MRayl": 39.1, "Debye_temperature_from_the_elastic_constants_in_K": 254, "least_lattice_thermal_conductivity_at_300_K_by_Cahill's_model_in_W/(m_K)": 0.65, "lattice_thermal_conductivity_at_300_K_by_Slack's_formula_in_W/(m_K)": null}, "structure": {"cell": {"a": 5.403, "c": 6.892}, "sites": [["Hf", "4a", 0, 0, 0], ["V", "8f", 0.5083, 0.25, 0.125]], "relaxed_in": "r²SCAN", "starting_structure": "a measured one from the Crystallography Open Database"}, "notes_on_the_results": {"notes": ["Sound, from the elastic constants by the DFT code's r²SCAN: in a polycrystal 4.23 km/s lengthwise and 1.95 in shear, from a bulk modulus of 118 GPa, a shear modulus of 35.2 GPa and a density of 9.26 g/cm³. Its acoustic impedance is 39.1 MRayl.", "The three waves' speeds in km/s are 4.06, 2.42 and 1.77 along a; 4.59, 1.77 and 1.77 along c. Over all directions they range from 1.77 to 4.59.", "Debye temperature: 254 K, from a mean speed of 2.19 km/s, which is over the single crystal's directions and weights the slowest waves most.", "Cahill's model gives 0.65 W/(m K) at 300 K for the conductivity that its lattice would have as a glass, which is roughly the least that it could have.", "In r²SCAN it is a metal, whose electrons carry and scatter heat, so Slack's estimate is left out."]}, "run_times": {"this_calculation": ["r²SCAN relaxation in a fixed cell for the elastic constants, 5 runs (12 atoms, 1,690 k-points, spin-polarised): from 5.0 min (3 steps) to 24 min (6 steps) on 16 vCPUs, summing to 62 min."]}}